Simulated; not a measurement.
{"formula": "Y3CrPt12", "space_group": "P4/mmm", "property": "orbital make-up of the electronic states", "method": {"name": "r²SCAN, with Löwdin's projections of the states", "program": "our DFT code", "known_error": "In our tests on 61 crystals, our DFT code and VASP agreed within 0.05 eV on a centre and 1 point on a share nine times in ten, but another choice of orbitals often changes a share by 10 to 60% of itself, and typically moves a centre by 0.1 eV, or by 0.3 for an early metal's d and 0.7 for a metal's p."}, "notes": ["Our DFT code projects the states on free atoms' orbitals, made orthogonal by Löwdin's method, and our own script averages over energy, so counts and shares are approximate.", "A shell's centre is the mean energy of the middle 80% of its filled states, over all its element's atoms, and its marks are the means around their 10% and 90% points. Its count includes its share of the bonds, so a formally empty shell has one too.", "Energies are from the Fermi level, and states are counted down to −12 eV, or −17 for Y 4d and Cr 3d. A shell may have gaps between its marks, so its centre is a mean and needn't be a level. Weight in a distant band can pull a mark far out, and the centre too.", "Densities of states are of both spins, and are converged to about 5%, except beside narrow peaks and in dips. Those at the Fermi level are averaged over about 0.1 eV, so beside a steep edge they take in its tail.", "The rest of the states lies in shells that aren't named, such as most elements' outer s, or in no orbital, as between the atoms. Most metals' empty p shells aren't projected on, so their neighbours' counts and shares take in part of that weight.", "The d shell of Y is wide enough to take in part of the neighbours' states, so its weight in the filled states and at the Fermi level can be too high.", "These states are calculated without spin–orbit coupling, which would split Pt 5d.", "The remaining notes are on the crystal's structure and ground state.", "r²SCAN puts the magnetic metals Cr, Fe and Co too low in energy beside many of their compounds, so one that has been made can seem unstable, most of all where that element is among its competing phases.", "r²SCAN can give a metal moments that are too large, or that the real one lacks, and can choose the wrong order."], "caution": "The crystal's structure or ground state is in some doubt; see the notes after the results.", "structure": {"cell": {"a": 4.053, "c": 16.193}, "sites": [["Y", "1a", 0, 0, 0], ["Y", "2g", 0, 0, 0.255], ["Cr", "1b", 0, 0, 0.5], ["Pt", "1c", 0.5, 0.5, 0], ["Pt", "1d", 0.5, 0.5, 0.5], ["Pt", "2h", 0.5, 0.5, 0.257], ["Pt", "4i", 0, 0.5, 0.128], ["Pt", "4i", 0, 0.5, 0.3857]], "relaxed_in": "r²SCAN", "starting_structure": "a calculated one from the Alexandria database"}, "values": {"filled_shells": {"Y 4d": {"electrons_per_atom": 2.2, "centre_eV": -3.45, "lower_mark_eV": -5.7, "upper_mark_eV": -0.8}, "Cr 3d": {"electrons_per_atom": 4.8, "centre_eV": -2.05, "lower_mark_eV": -5.1, "upper_mark_eV": -0.3}, "Pt 5d": {"electrons_per_atom": 9.0, "centre_eV": -3.17, "lower_mark_eV": -5.3, "upper_mark_eV": -1.0}}, "states_at_the_fermi_level_per_eV_per_atom": 0.84, "mean_states_per_eV_per_atom_in_ranges_from_the_fermi_level": {"−1.5 to 0 eV": 0.9, "−0.3 to 0 eV": 0.95, "0 to 0.3 eV": 0.69, "0 to 1.5 eV": 0.25}, "shares_at_the_fermi_level_percent": {"Pt 5d": 74, "Cr 3d": 12, "Y 4d": 5, "the rest": 10}, "states_at_the_fermi_level_per_eV_per_atom_of_its_element": {"Y 4d": 0.23, "Cr 3d": 1.55, "Pt 5d": 0.83}}, "ground_state": {"method": "r²SCAN", "program": "our DFT code", "energy_above_hull_meV_per_atom": 22, "magnetic_order": "antiferromagnetic"}, "notes_on_the_results": {"notes": ["Within 1.5 eV of the Fermi level the density of states, per eV and atom and averaged over about 0.1 eV, is highest (1.09) at the lower end of that range. Within 1.5 eV of the Fermi level it is lowest (0.054) at +1.25 eV.", "The remaining notes are on the crystal's structure and ground state.", "A non-collinear magnetic order, of which none was calculated, is likely to be lower."]}, "run_times": {"this_property": ["Our DFT code, r²SCAN single point with density of states (64 atoms, 54 k-points, 288-point k-mesh for the density of states, spin-polarised): 32 min on 16 vCPUs (AMD EPYC)."]}}